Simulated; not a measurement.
{"formula": "RuSi", "space_group": "P2_13", "property": "Bader charges", "method": {"name": "r²SCAN, with Bader's analysis of the density", "program": "our DFT code", "known_error": "In our tests on over 100 crystals, our DFT code's and VASP's mean charges of an element differed by 0.01 e in the median, and by about 0.3 e at most, in perchlorates, where our DFT code's match a calculation with all the electrons."}, "notes": ["A Bader charge is not an oxidation state: in a salt it's usually smaller, and in an alloy it also counts how the atoms share the space.", "Our own script averages the atoms' charges, and gives any maximum of the density on a bond between two like atoms of a non-metal or metalloid to those atoms.", "The remaining notes are on the crystal's structure and ground state.", "In an intermetallic compound, boride, carbide or silicide of a transition metal, the gap in r²SCAN can be too wide as well as too narrow."], "values": {"mean_charges_e": {"Ru": -0.78, "Si": 0.78}, "mean_basin_volumes_Å3": {"Ru": 15.7, "Si": 10.3}}, "structure": {"cell": {"a": 4.705}, "sites": [["Ru", "4a", 0.1205, 0.1205, 0.1205], ["Si", "4a", 0.4123, 0.4123, 0.4123]], "relaxed_in": "r²SCAN", "starting_structure": "a calculated one from the Materials Project"}, "ground_state": {"method": "r²SCAN", "program": "our DFT code", "energy_above_hull_meV_per_atom": 0, "magnetic_order": "none"}, "run_times": {"this_property": ["Our DFT code, r²SCAN single point with Bader charges (8 atoms, 432 k-points): 15 s on 4 vCPUs (AMD EPYC)."]}}